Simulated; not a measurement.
{"series": "Core levels after adsorption of AlMe2Cl on fluorinated SiO₂", "what_changes": "its form and face", "about": "These values are gathered from the members' own records, and the series may have further members that aren't given here. A pair of members is compared in the methods that have both. The methods disagree on it if two put it in opposite orders, each by more than any stated margin, and it's otherwise too close to tell if one is within that margin. Signs are counted likewise. A percentage is null where the mean size is within the margin. Agreement between methods doesn't show that they're right.", "quantities": [{"quantity": "Al 2p3/2 binding energy from the clean face's vacuum level, in eV", "methods_and_checks": ["Plane-wave PAW DFT in VASP 6.6.1, as the difference of total energies with and without a core hole, corrected on a surface for the hole's periodic images. Each functional takes the same structure, which r²SCAN+rVV10 in our DFT code relaxed, mostly from a learned potential's proposal. Each element's binding energies are tied to one measured line, so the functionals' agreement on their size shows little, and it's their changes between members that test them. The runs have a frozen core, and on our test molecules r²SCAN's 2p shifts of Al, Si, P and S were on average 6 to 7% larger than all-electron PySCF's, by up to 0.6 eV, and some metals' were off by as large a share or more. A small shift whose initial- and final-state parts nearly cancel can be off by a larger one. A member with unlike atoms of an element gives the sort that its note names. Unless the quantity names an element, that atom can be of another element from one member to the next, as the one that binds comes first. Outside metals each face has its own zero, its vacuum level, so a change of binding energy between faces includes that of their potentials, and spectra wouldn't show it as it stands. Members can differ in their site and coverage, and their own records have the known errors."], "members": [{"member": "α-cristobalite SiO₂(101) with 4.9 F per nm²", "note": "2p3/2 of Al in AlMe2Cl, bonded to 2 C and Cl, and to F of the surface; its sort is unchecked against measurements", "r²SCAN": 79.68, "HSE06": 79.65, "PBEsol": 79.53}, {"member": "amorphous SiO₂ with 4.1 F per nm²", "note": "2p3/2 of Al in AlMe2Cl, bonded to 2 C and Cl, and to F of the surface; its sort is unchecked against measurements", "r²SCAN": 79.6, "HSE06": 79.56, "PBEsol": 79.44}], "agreement": {"margin": 0.1, "all methods": {"on_each_member's_sign": {"agree": 2, "disagree": 0}, "on_each_pair's_order": {"agree": 0, "disagree": 0, "too_close_to_tell": 1}}, "HSE06 against r²SCAN": {"on_each_member's_sign": {"agree": 2, "disagree": 0}, "on_each_pair's_order": {"agree": 0, "disagree": 0, "too_close_to_tell": 1}, "mean_difference": -0.035, "mean_absolute_difference_as_percent_of_the_mean_size": 0.0, "mean_absolute_difference_in_changes_between_members_as_percent_of_their_mean_size": null}, "PBEsol against r²SCAN": {"on_each_member's_sign": {"agree": 2, "disagree": 0}, "on_each_pair's_order": {"agree": 0, "disagree": 0, "too_close_to_tell": 1}, "mean_difference": -0.155, "mean_absolute_difference_as_percent_of_the_mean_size": 0.2, "mean_absolute_difference_in_changes_between_members_as_percent_of_their_mean_size": null}}}, {"quantity": "shift from free AlMe2Cl's Al bonded to 2 C and Cl, in eV", "methods_and_checks": ["Plane-wave PAW DFT in VASP 6.6.1, as the difference of total energies with and without a core hole, corrected on a surface for the hole's periodic images. Each functional takes the same structure, which r²SCAN+rVV10 in our DFT code relaxed, mostly from a learned potential's proposal. Each element's binding energies are tied to one measured line, so the functionals' agreement on their size shows little, and it's their changes between members that test them. The runs have a frozen core, and on our test molecules r²SCAN's 2p shifts of Al, Si, P and S were on average 6 to 7% larger than all-electron PySCF's, by up to 0.6 eV, and some metals' were off by as large a share or more. A small shift whose initial- and final-state parts nearly cancel can be off by a larger one. A member with unlike atoms of an element gives the sort that its note names. Unless the quantity names an element, that atom can be of another element from one member to the next, as the one that binds comes first. Outside metals each face has its own zero, its vacuum level, so a change of binding energy between faces includes that of their potentials, and spectra wouldn't show it as it stands. Members can differ in their site and coverage, and their own records have the known errors."], "members": [{"member": "α-cristobalite SiO₂(101) with 4.9 F per nm²", "note": "2p3/2 of Al in AlMe2Cl, bonded to 2 C and Cl, and to F of the surface; counted from free AlMe2Cl's Al bonded to 2 C and Cl; its sort is unchecked against measurements", "r²SCAN": -0.77, "HSE06": -0.78, "PBEsol": -0.83}, {"member": "amorphous SiO₂ with 4.1 F per nm²", "note": "2p3/2 of Al in AlMe2Cl, bonded to 2 C and Cl, and to F of the surface; counted from free AlMe2Cl's Al bonded to 2 C and Cl; its sort is unchecked against measurements", "r²SCAN": -0.85, "HSE06": -0.87, "PBEsol": -0.93}], "agreement": {"margin": 0.1, "all methods": {"on_each_member's_sign": {"agree": 2, "disagree": 0}, "on_each_pair's_order": {"agree": 0, "disagree": 0, "too_close_to_tell": 1}}, "HSE06 against r²SCAN": {"on_each_member's_sign": {"agree": 2, "disagree": 0}, "on_each_pair's_order": {"agree": 0, "disagree": 0, "too_close_to_tell": 1}, "mean_difference": -0.015, "mean_absolute_difference_as_percent_of_the_mean_size": 1.9, "mean_absolute_difference_in_changes_between_members_as_percent_of_their_mean_size": null}, "PBEsol against r²SCAN": {"on_each_member's_sign": {"agree": 2, "disagree": 0}, "on_each_pair's_order": {"agree": 0, "disagree": 0, "too_close_to_tell": 1}, "mean_difference": -0.07, "mean_absolute_difference_as_percent_of_the_mean_size": 8.6, "mean_absolute_difference_in_changes_between_members_as_percent_of_their_mean_size": null}}}, {"quantity": "Cl 2p3/2 binding energy from the clean face's vacuum level, in eV", "methods_and_checks": ["Plane-wave PAW DFT in VASP 6.6.1, as the difference of total energies with and without a core hole, corrected on a surface for the hole's periodic images. Each functional takes the same structure, which r²SCAN+rVV10 in our DFT code relaxed, mostly from a learned potential's proposal. Each element's binding energies are tied to one measured line, so the functionals' agreement on their size shows little, and it's their changes between members that test them. The runs have a frozen core, and on our test molecules r²SCAN's 2p shifts of Al, Si, P and S were on average 6 to 7% larger than all-electron PySCF's, by up to 0.6 eV, and some metals' were off by as large a share or more. A small shift whose initial- and final-state parts nearly cancel can be off by a larger one. A member with unlike atoms of an element gives the sort that its note names. Unless the quantity names an element, that atom can be of another element from one member to the next, as the one that binds comes first. Outside metals each face has its own zero, its vacuum level, so a change of binding energy between faces includes that of their potentials, and spectra wouldn't show it as it stands. Members can differ in their site and coverage, and their own records have the known errors."], "members": [{"member": "α-cristobalite SiO₂(101) with 4.9 F per nm²", "note": "2p3/2 of Cl in AlMe2Cl, bonded to Al; its sort is unchecked against measurements", "r²SCAN": 204.6, "HSE06": 204.57, "PBEsol": 204.56}, {"member": "amorphous SiO₂ with 4.1 F per nm²", "note": "2p3/2 of Cl in AlMe2Cl, bonded to Al; its sort is unchecked against measurements", "r²SCAN": 204.45, "HSE06": 204.41, "PBEsol": 204.41}], "agreement": {"margin": 0.1, "all methods": {"on_each_member's_sign": {"agree": 2, "disagree": 0}, "on_each_pair's_order": {"agree": 1, "disagree": 0}}, "HSE06 against r²SCAN": {"on_each_member's_sign": {"agree": 2, "disagree": 0}, "on_each_pair's_order": {"agree": 1, "disagree": 0}, "mean_difference": -0.035, "mean_absolute_difference_as_percent_of_the_mean_size": 0.0, "mean_absolute_difference_in_changes_between_members_as_percent_of_their_mean_size": 6.7}, "PBEsol against r²SCAN": {"on_each_member's_sign": {"agree": 2, "disagree": 0}, "on_each_pair's_order": {"agree": 1, "disagree": 0}, "mean_difference": -0.04, "mean_absolute_difference_as_percent_of_the_mean_size": 0.0, "mean_absolute_difference_in_changes_between_members_as_percent_of_their_mean_size": 0.0}}}, {"quantity": "shift from free AlMe2Cl's Cl bonded to Al, in eV", "methods_and_checks": ["Plane-wave PAW DFT in VASP 6.6.1, as the difference of total energies with and without a core hole, corrected on a surface for the hole's periodic images. Each functional takes the same structure, which r²SCAN+rVV10 in our DFT code relaxed, mostly from a learned potential's proposal. Each element's binding energies are tied to one measured line, so the functionals' agreement on their size shows little, and it's their changes between members that test them. The runs have a frozen core, and on our test molecules r²SCAN's 2p shifts of Al, Si, P and S were on average 6 to 7% larger than all-electron PySCF's, by up to 0.6 eV, and some metals' were off by as large a share or more. A small shift whose initial- and final-state parts nearly cancel can be off by a larger one. A member with unlike atoms of an element gives the sort that its note names. Unless the quantity names an element, that atom can be of another element from one member to the next, as the one that binds comes first. Outside metals each face has its own zero, its vacuum level, so a change of binding energy between faces includes that of their potentials, and spectra wouldn't show it as it stands. Members can differ in their site and coverage, and their own records have the known errors."], "members": [{"member": "α-cristobalite SiO₂(101) with 4.9 F per nm²", "note": "2p3/2 of Cl in AlMe2Cl, bonded to Al; counted from free AlMe2Cl's Cl bonded to Al; its sort is unchecked against measurements", "r²SCAN": -0.75, "HSE06": -0.76, "PBEsol": -0.81}, {"member": "amorphous SiO₂ with 4.1 F per nm²", "note": "2p3/2 of Cl in AlMe2Cl, bonded to Al; counted from free AlMe2Cl's Cl bonded to Al; its sort is unchecked against measurements", "r²SCAN": -0.9, "HSE06": -0.92, "PBEsol": -0.96}], "agreement": {"margin": 0.1, "all methods": {"on_each_member's_sign": {"agree": 2, "disagree": 0}, "on_each_pair's_order": {"agree": 1, "disagree": 0}}, "HSE06 against r²SCAN": {"on_each_member's_sign": {"agree": 2, "disagree": 0}, "on_each_pair's_order": {"agree": 1, "disagree": 0}, "mean_difference": -0.015, "mean_absolute_difference_as_percent_of_the_mean_size": 1.8, "mean_absolute_difference_in_changes_between_members_as_percent_of_their_mean_size": 6.7}, "PBEsol against r²SCAN": {"on_each_member's_sign": {"agree": 2, "disagree": 0}, "on_each_pair's_order": {"agree": 1, "disagree": 0}, "mean_difference": -0.06, "mean_absolute_difference_as_percent_of_the_mean_size": 7.3, "mean_absolute_difference_in_changes_between_members_as_percent_of_their_mean_size": 0.0}}}, {"quantity": "C 1s binding energy from the clean face's vacuum level, in eV", "methods_and_checks": ["Plane-wave PAW DFT in VASP 6.6.1, as the difference of total energies with and without a core hole, corrected on a surface for the hole's periodic images. Each functional takes the same structure, which r²SCAN+rVV10 in our DFT code relaxed, mostly from a learned potential's proposal. Each element's binding energies are tied to one measured line, so the functionals' agreement on their size shows little, and it's their changes between members that test them. The runs have a frozen core, and on our test molecules r²SCAN's 2p shifts of Al, Si, P and S were on average 6 to 7% larger than all-electron PySCF's, by up to 0.6 eV, and some metals' were off by as large a share or more. A small shift whose initial- and final-state parts nearly cancel can be off by a larger one. A member with unlike atoms of an element gives the sort that its note names. Unless the quantity names an element, that atom can be of another element from one member to the next, as the one that binds comes first. Outside metals each face has its own zero, its vacuum level, so a change of binding energy between faces includes that of their potentials, and spectra wouldn't show it as it stands. Members can differ in their site and coverage, and their own records have the known errors."], "members": [{"member": "α-cristobalite SiO₂(101) with 4.9 F per nm²", "note": "1s of C in AlMe2Cl, bonded to 3 H and Al; its sort is unchecked against measurements", "r²SCAN": 289.09, "HSE06": 289.13, "PBEsol": 289.16}, {"member": "amorphous SiO₂ with 4.1 F per nm²", "note": "1s of C in AlMe2Cl, bonded to 3 H and Al; its sort is unchecked against measurements", "r²SCAN": 289.01, "HSE06": 289.04, "PBEsol": 289.07}], "agreement": {"margin": 0.1, "all methods": {"on_each_member's_sign": {"agree": 2, "disagree": 0}, "on_each_pair's_order": {"agree": 0, "disagree": 0, "too_close_to_tell": 1}}, "HSE06 against r²SCAN": {"on_each_member's_sign": {"agree": 2, "disagree": 0}, "on_each_pair's_order": {"agree": 0, "disagree": 0, "too_close_to_tell": 1}, "mean_difference": 0.035, "mean_absolute_difference_as_percent_of_the_mean_size": 0.0, "mean_absolute_difference_in_changes_between_members_as_percent_of_their_mean_size": null}, "PBEsol against r²SCAN": {"on_each_member's_sign": {"agree": 2, "disagree": 0}, "on_each_pair's_order": {"agree": 0, "disagree": 0, "too_close_to_tell": 1}, "mean_difference": 0.065, "mean_absolute_difference_as_percent_of_the_mean_size": 0.0, "mean_absolute_difference_in_changes_between_members_as_percent_of_their_mean_size": null}}}, {"quantity": "shift from free AlMe2Cl's C bonded to 3 H and Al, in eV", "methods_and_checks": ["Plane-wave PAW DFT in VASP 6.6.1, as the difference of total energies with and without a core hole, corrected on a surface for the hole's periodic images. Each functional takes the same structure, which r²SCAN+rVV10 in our DFT code relaxed, mostly from a learned potential's proposal. Each element's binding energies are tied to one measured line, so the functionals' agreement on their size shows little, and it's their changes between members that test them. The runs have a frozen core, and on our test molecules r²SCAN's 2p shifts of Al, Si, P and S were on average 6 to 7% larger than all-electron PySCF's, by up to 0.6 eV, and some metals' were off by as large a share or more. A small shift whose initial- and final-state parts nearly cancel can be off by a larger one. A member with unlike atoms of an element gives the sort that its note names. Unless the quantity names an element, that atom can be of another element from one member to the next, as the one that binds comes first. Outside metals each face has its own zero, its vacuum level, so a change of binding energy between faces includes that of their potentials, and spectra wouldn't show it as it stands. Members can differ in their site and coverage, and their own records have the known errors."], "members": [{"member": "α-cristobalite SiO₂(101) with 4.9 F per nm²", "note": "1s of C in AlMe2Cl, bonded to 3 H and Al; counted from free AlMe2Cl's C bonded to 3 H and Al; its sort is unchecked against measurements", "r²SCAN": -0.82, "HSE06": -0.81, "PBEsol": -0.84}, {"member": "amorphous SiO₂ with 4.1 F per nm²", "note": "1s of C in AlMe2Cl, bonded to 3 H and Al; counted from free AlMe2Cl's C bonded to 3 H and Al; its sort is unchecked against measurements", "r²SCAN": -0.9, "HSE06": -0.9, "PBEsol": -0.92}], "agreement": {"margin": 0.1, "all methods": {"on_each_member's_sign": {"agree": 2, "disagree": 0}, "on_each_pair's_order": {"agree": 0, "disagree": 0, "too_close_to_tell": 1}}, "HSE06 against r²SCAN": {"on_each_member's_sign": {"agree": 2, "disagree": 0}, "on_each_pair's_order": {"agree": 0, "disagree": 0, "too_close_to_tell": 1}, "mean_difference": 0.005, "mean_absolute_difference_as_percent_of_the_mean_size": 0.6, "mean_absolute_difference_in_changes_between_members_as_percent_of_their_mean_size": null}, "PBEsol against r²SCAN": {"on_each_member's_sign": {"agree": 2, "disagree": 0}, "on_each_pair's_order": {"agree": 0, "disagree": 0, "too_close_to_tell": 1}, "mean_difference": -0.02, "mean_absolute_difference_as_percent_of_the_mean_size": 2.3, "mean_absolute_difference_in_changes_between_members_as_percent_of_their_mean_size": null}}}]}